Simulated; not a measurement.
{"material": "MoPt₂Si₃ on Ge(110)", "family": "metallic compounds on silicon and germanium", "design": {"semiconductor": "Ge", "face": "(110)", "contact": "MoPt2Si3"}, "name": "MoPt₂Si₃ on Ge(110)", "semiconductor": "Ge", "semiconductor_face": "(110)", "contact": "MoPt2Si3", "contact_structure": "relaxed from COD 1563776", "contact_space_group": "Pmc2_1", "spin": "none, so any magnetic order is left out", "terminating_element": null, "segregated_element": null, "method": "Periodic cells of alternating semiconductor and contact, each with two interfaces and its own orientation of the contact, which takes the strain. The learned potential PET-MAD chose each cell's endings and arrangement. Our DFT code then relaxed all but the semiconductor's middle in r²SCAN (PAW, 480 eV). A barrier joins r²SCAN's Fermi level to the bulk's HSE06 band edges through the electrostatic potential in that middle, with spin–orbit coupling in the valence edge. It and the interface energy are means of the cell's two interfaces. The interface energy is against the bulk semiconductor and the strained contact, whose strain energy is the learned potential's, at the chemical potentials given, which are in the middle of any range that is left free, and against the pure element for any added atoms. That with no reservoir has each cell at the potentials that favour it least, of those that the two crystals allow. A relaxation has settled once its forces are under 0.12 eV/Å and the next step promises under 0.03 eV, or once they are under 0.35 eV/Å and two steps have gained under 0.03 eV.", "check_against_measurements": {"summary": "This method failed its comparison with measurements on such contacts. Against published barriers of 12 compound contacts on Si and Ge, half of them sputtered nitrides and most with one reading, it was 0.30 eV off (root mean square). The difference between two contacts was 0.36 eV off, which is worse than the 0.26 eV of predicting none, and had the right sign in only 7 of 18 pairs that differ by 0.2 eV or more. Three of the nitrides, including the worst miss, had an amorphous layer at the interface, which the calculation lacks, but it fails without them too. SiGe and interface energies are unchecked. So these values are this method's, and aren't known to be a real contact's.", "properties": {}}, "known_limit": "In the comparison with measurements, six of the seven contacts on Ge whose electron barriers were calculated under 0.35 eV measure 0.49 to 0.60 eV. So a low calculated electron barrier on Ge, or a high one for holes, is probably not a real contact's.", "notes": ["every interface is clean and at 0 K; the search lets the outer 3 to 4 Å of each crystal mix, which for a reactive metal can take up most or all of the contact, as that may be only 11 Å thick", "the search is short and can miss the lowest arrangement, and the barriers have no image lowering or band bending", "the k-mesh is shifted to leave out the zone's centre, so states at a band's very edge aren't sampled; a negative barrier means that the Fermi level lies in the band, and its size is rough", "VASP supplied the band edges' small steps from the k-mesh to the true extrema, and the spin–orbit shift"], "caution": "Some of these results are doubtful; see the notes after them.", "electron_barrier_eV": 0.7, "hole_barrier_eV": -0.05, "hse06_band_gap_eV": 0.65, "interface_energy_J_per_m2": 0.77, "interface_energy_with_no_reservoir_J_per_m2": 1.94, "values_are": "means over the cells", "cells_without_a_result": 0, "barrier_standard_error_eV": 0.1, "barrier_standard_error_is": "from the 0.14 eV by which such a contact's cells usually scatter", "chemical_potentials_against_the_elements_eV": {"Ge": 0.0, "Mo": -1.29, "Pt": -0.65, "Si": -0.43}, "cells": [{"contact_face": "(010)", "contact_strains_percent": [3.2, -4.1], "area_angstrom2": 113.9, "formula": "Ge122Mo24Pt61Si72", "electron_barrier_eV": 0.77, "hole_barrier_eV": -0.11, "interface_energy_J_per_m2": 0.63, "rough_electron_barriers_at_the_semiconductors_upper_and_lower_faces_from_the_field_in_its_middle_eV": [0.82, 0.71], "k_mesh": [6, 2, 1], "largest_force_eV_per_angstrom": 0.095, "relaxation_settled": true, "thickest_mixed_layer_angstrom": 0.4, "contact_atoms": 157, "contact_atoms_over_3.6_angstrom_from_the_semiconductors": 124, "structure_from_the_learned_potential": {"lattice_angstrom": [[0.0, 5.676, 0.0], [-20.067, 0.0, 0.0], [9.439, 2.905, 44.668]], "species": ["Pt", "Pt", "Pt", "Pt", "Pt", "Pt", "Si", "Si", "Si", "Si", "Si", "Si", "Si", "Si", "Si", "Si", "Si", "Si", "Pt", "Pt", "Pt", "Pt", "Pt", "Pt", "Pt", "Pt", "Pt", "Pt", "Pt", "Pt", "Ge", "Ge", "Ge", "Ge", "Ge", "Ge", "Pt", "Ge", "Ge", "Ge", "Ge", "Ge", "Ge", "Ge", "Ge", "Ge", "Ge", "Ge", "Ge", "Ge", "Ge", "Ge", "Ge", "Ge", "Ge", "Ge", "Ge", "Ge", "Ge", "Ge", "Ge", "Ge", "Ge", "Ge", "Ge", "Ge", "Ge", "Ge", "Ge", "Ge", "Ge", "Ge", "Ge", "Ge", "Ge", "Ge", "Ge", "Ge", "Ge", "Ge", "Ge", "Ge", "Ge", "Ge", "Ge", "Ge", "Ge", "Ge", "Ge", "Ge", "Ge", "Ge", "Ge", "Ge", "Ge", "Ge", "Ge", "Ge", "Ge", "Ge", "Ge", "Ge", "Ge", "Ge", "Ge", "Ge", "Ge", "Ge", "Ge", "Ge", "Ge", "Ge", "Ge", "Ge", "Ge", "Ge", "Ge", "Ge", "Ge", "Ge", "Ge", "Ge", "Ge", "Ge", "Ge", "Ge", "Ge", "Ge", "Ge", "Ge", "Ge", "Ge", "Ge", "Ge", "Ge", "Ge", "Ge", "Ge", "Ge", "Ge", "Ge", "Ge", "Ge", "Ge", "Ge", "Ge", "Ge", "Ge", "Ge", "Ge", "Ge", "Ge", "Ge", "Pt", "Pt", "Pt", "Pt", "Pt", "Pt", "Pt", "Pt", "Pt", "Pt", "Pt", "Pt", "Si", "Si", "Si", "Si", "Si", "Si", "Si", "Si", "Si", "Si", "Si", "Si", "Pt", "Pt", "Pt", "Pt", "Pt", "Pt", "Mo", "Mo", "Mo", "Mo", "Mo", "Mo", "Si", "Si", "Si", "Si", "Si", "Si", "Si", "Si", "Si", "Si", "Si", "Si", "Mo", "Mo", "Mo", "Mo", "Mo", "Mo", "Pt", "Pt", "Pt", "Pt", "Pt", "Pt", "Si", "Si", "Si", "Si", "Si", "Si", "Si", "Si", "Si", "Si", "Si", "Si", "Pt", "Pt", "Pt", "Pt", "Pt", "Pt", "Pt", "Pt", "Pt", "Pt", "Pt", "Pt", "Si", "Si", "Si", "Si", "Si", "Si", "Si", "Si", "Si", "Si", "Si", "Si", "Pt", "Pt", "Pt", "Pt", "Pt", "Pt", "Mo", "Mo", "Mo", "Mo", "Mo", "Mo", "Si", "Si", "Si", "Si", "Si", "Si", "Si", "Si", "Si", "Si", "Si", "Si", "Mo", "Mo", "Mo", "Mo", "Mo", "Mo"], "cartesian_positions_angstrom": [[-5.692, 5.097, -15.949], [-2.22, 5.116, -15.916], [-8.85, 5.135, -15.806], [-15.571, 5.137, -15.755], [-19.064, 5.12, -15.805], [-12.329, 5.139, -15.724], [-3.958, 3.313, -15.166], [-7.263, 3.267, -15.051], [-0.6, 3.256, -15.061], [-17.321, 3.32, -14.998], [-10.58, 3.321, -14.974], [-13.947, 3.285, -14.938], [-5.628, 1.292, -14.375], [-18.956, 1.286, -14.243], [-2.259, 1.295, -14.258], [-8.858, 1.319, -14.133], [-12.236, 1.312, -14.068], [-15.658, 1.339, -14.064], [-4.019, 5.202, -13.714], [-7.17, 5.19, -13.53], [-0.747, 5.137, -13.537], [-17.315, 5.217, -13.495], [-10.522, 5.214, -13.474], [-13.989, 5.21, -13.414], [-4.043, 2.357, -12.899], [-0.461, 2.275, -12.721], [-7.071, 2.347, -12.665], [-10.495, 2.393, -12.584], [-13.921, 2.383, -12.568], [-17.475, 2.405, -12.587], [-19.102, 4.298, -11.947], [-12.221, 4.228, -11.884], [-5.505, 4.199, -11.896], [-8.78, 4.198, -11.888], [-15.69, 4.147, -11.86], [-2.292, 3.734, -11.808], [-2.632, 0.412, -11.551], [-6.466, 1.503, -10.287], [-10.254, 1.452, -10.213], [-13.981, 1.435, -10.201], [-17.675, 1.489, -10.221], [-4.514, 5.655, -10.139], [-1.265, 1.754, -10.158], [-8.352, 5.629, -9.924], [-15.849, 5.589, -9.89], [-19.586, 5.674, -9.929], [-12.111, 5.605, -9.874], [-6.12, 2.792, -8.12], [-10.094, 2.77, -8.081], [-14.029, 2.76, -8.074], [-17.967, 2.786, -8.084], [-1.97, 2.912, -8.078], [-4.107, 4.266, -8.107], [-8.122, 4.218, -7.973], [-19.958, 4.251, -7.988], [-15.988, 4.203, -7.938], [-12.065, 4.194, -7.94], [-14.047, 1.419, -6.02], [-10.033, 1.419, -6.02], [-6.02, 1.419, -6.02], [-2.007, 1.419, -6.02], [-18.06, 1.419, -6.02], [-12.04, 0.0, -6.02], [-8.027, 0.0, -6.02], [-4.013, 0.0, -6.02], [0.0, 0.0, -6.02], [-16.053, 0.0, -6.02], [-12.04, 4.257, -4.013], [-8.027, 4.257, -4.013], [-4.013, 4.257, -4.013], [0.0, 4.257, -4.013], [-16.053, 4.257, -4.013], [-10.033, 2.838, -4.013], [-6.02, 2.838, -4.013], [-2.007, 2.838, -4.013], [-18.06, 2.838, -4.013], [-14.047, 2.838, -4.013], [-10.033, 1.419, -2.007], [-6.02, 1.419, -2.007], [-2.007, 1.419, -2.007], [-18.06, 1.419, -2.007], [-14.047, 1.419, -2.007], [-8.027, 0.0, -2.007], [-4.013, 0.0, -2.007], [0.0, 0.0, -2.007], [-16.053, 0.0, -2.007], [-12.04, 0.0, -2.007], [-8.027, 4.257, 0.0], [-4.013, 4.257, 0.0], [0.0, 4.257, 0.0], [-16.053, 4.257, 0.0], [-12.04, 4.257, 0.0], [-6.02, 2.838, 0.0], [-2.007, 2.838, 0.0], [-18.06, 2.838, 0.0], [-14.047, 2.838, 0.0], [-10.033, 2.838, 0.0], [-6.02, 1.419, 2.007], [-2.007, 1.419, 2.007], [-18.06, 1.419, 2.007], [-14.047, 1.419, 2.007], [-10.033, 1.419, 2.007], [-4.013, 0.0, 2.007], [0.0, 0.0, 2.007], [-16.053, 0.0, 2.007], [-12.04, 0.0, 2.007], [-8.027, 0.0, 2.007], [-4.013, 4.257, 4.013], [0.0, 4.257, 4.013], [-16.053, 4.257, 4.013], [-12.04, 4.257, 4.013], [-8.027, 4.257, 4.013], [-2.007, 2.838, 4.013], [-18.06, 2.838, 4.013], [-14.047, 2.838, 4.013], [-10.033, 2.838, 4.013], [-6.02, 2.838, 4.013], [-2.007, 1.419, 6.02], [-18.06, 1.419, 6.02], [-14.047, 1.419, 6.02], [-10.033, 1.419, 6.02], [-6.02, 1.419, 6.02], [0.0, 0.0, 6.02], [-16.053, 0.0, 6.02], [-12.04, 0.0, 6.02], [-8.027, 0.0, 6.02], [-4.013, 0.0, 6.02], [-16.067, 4.196, 7.935], [-20.033, 4.199, 7.942], [-12.087, 4.212, 7.968], [-3.974, 4.233, 8.012], [-18.049, 2.781, 8.06], [-14.078, 2.786, 8.068], [-1.969, 2.796, 8.084], [-6.005, 2.808, 8.157], [-10.064, 2.814, 8.118], [-8.038, 4.269, 8.07], [-16.099, 5.649, 9.836], [-19.942, 5.652, 9.848], [-12.228, 5.663, 9.894], [-3.817, 5.69, 9.972], [-18.014, 1.441, 10.161], [-14.186, 1.446, 10.174], [-1.8, 1.458, 10.198], [-10.266, 1.48, 10.267], [-5.869, 1.506, 10.391], [-8.127, 0.048, 10.112], [-6.278, 4.315, 11.748], [-9.318, 4.319, 11.9], [-19.684, 4.226, 11.811], [-12.693, 4.201, 11.815], [-16.189, 4.256, 11.827], [-3.087, 4.245, 11.856], [-17.937, 2.44, 12.502], [-1.384, 2.419, 12.537], [-14.454, 2.429, 12.518], [-10.922, 2.428, 12.57], [-4.746, 2.366, 12.672], [-7.828, 2.372, 12.882], [-7.77, 5.249, 13.618], [-17.946, 5.264, 13.362], [-14.448, 5.258, 13.358], [-1.303, 5.253, 13.378], [-11.104, 5.266, 13.453], [-4.67, 5.243, 13.527], [-19.654, 1.377, 13.988], [-16.204, 1.366, 13.977], [-12.767, 1.387, 14.025], [-2.97, 1.361, 14.104], [-6.201, 1.37, 14.324], [-9.493, 1.347, 14.248], [-17.914, 3.369, 14.873], [-14.525, 3.355, 14.883], [-1.228, 3.347, 14.903], [-11.163, 3.359, 14.966], [-4.545, 3.353, 15.019], [-7.853, 3.366, 15.117], [-16.19, 5.199, 15.631], [-19.655, 5.198, 15.654], [-2.863, 5.193, 15.755], [-12.853, 5.199, 15.706], [-9.532, 5.178, 15.838], [-6.18, 5.168, 15.912], [-6.179, 2.348, 16.728], [-9.542, 2.352, 16.698], [-12.863, 2.365, 16.584], [-16.238, 2.357, 16.531], [-19.583, 2.359, 16.543], [-2.867, 2.362, 16.631], [-4.488, 0.551, 17.177], [-7.869, 0.563, 17.207], [-11.23, 0.545, 17.124], [-14.551, 0.551, 17.03], [-17.913, 0.506, 16.955], [-1.184, 0.562, 17.086], [-4.492, 3.371, 18.278], [-7.864, 3.396, 18.262], [-11.234, 3.366, 18.24], [-14.571, 3.4, 18.09], [-17.907, 3.352, 18.144], [-1.162, 3.406, 18.117], [-6.177, 5.213, 18.744], [-9.554, 5.21, 18.718], [-12.901, 5.212, 18.652], [-16.246, 5.214, 18.594], [-19.563, 5.216, 18.617], [-2.83, 5.212, 18.695], [-6.19, 2.378, 19.663], [-9.54, 2.377, 19.646], [-12.959, 2.382, 19.581], [-16.206, 2.383, 19.548], [-19.603, 2.384, 19.568], [-2.769, 2.382, 19.618], [-4.489, 0.566, 20.33], [-7.866, 0.548, 20.34], [-11.242, 0.562, 20.296], [-14.584, 0.539, 20.254], [-17.899, 0.57, 20.232], [-1.148, 0.544, 20.292], [-6.183, 4.285, 21.147], [-9.532, 4.284, 21.133], [-12.9, 4.277, 21.086], [-16.243, 4.276, 21.048], [-19.579, 4.279, 21.066], [-2.835, 4.279, 21.118], [-4.499, 2.35, 22.022], [-7.859, 2.355, 22.027], [-11.228, 2.35, 21.982], [-14.578, 2.348, 21.96], [-17.918, 2.349, 21.941], [-1.178, 2.356, 22.005], [-4.502, 5.184, 22.629], [-7.852, 5.192, 22.658], [-11.221, 5.186, 22.595], [-14.579, 5.191, 22.579], [-17.914, 5.189, 22.552], [-1.172, 5.195, 22.617], [-6.181, 1.436, 23.531], [-9.54, 1.439, 23.502], [-12.902, 1.44, 23.468], [-16.249, 1.441, 23.453], [-19.576, 1.441, 23.482], [-2.836, 1.435, 23.529], [-4.509, 3.365, 24.342], [-7.84, 3.41, 24.344], [-11.198, 3.37, 24.293], [-14.567, 3.41, 24.267], [-17.927, 3.375, 24.264], [-1.198, 3.418, 24.32], [-6.104, 5.217, 25.04], [-9.57, 5.209, 24.999], [-12.839, 5.212, 24.964], [-16.306, 5.211, 24.946], [-19.55, 5.213, 24.979], [-2.915, 5.217, 25.036], [-6.193, 2.371, 25.973], [-9.511, 2.362, 25.931], [-12.902, 2.368, 25.878], [-16.235, 2.367, 25.863], [-19.613, 2.369, 25.911], [-2.83, 2.371, 25.971], [-4.51, 0.584, 26.54], [-7.844, 0.501, 26.381], [-11.21, 0.576, 26.427], [-14.569, 0.511, 26.295], [-17.93, 0.582, 26.415], [-1.187, 0.502, 26.392], [-4.505, 3.418, 27.52], [-7.856, 3.33, 27.593], [-11.205, 3.421, 27.401], [-14.568, 3.349, 27.462], [-17.935, 3.434, 27.364], [-1.174, 3.332, 27.605], [-6.206, 5.202, 28.046], [-9.523, 5.193, 27.968], [-12.904, 5.189, 27.924], [-16.238, 5.184, 27.888], [-19.585, 5.201, 27.985], [-2.819, 5.203, 28.052]]}, "structure_relaxed_in_r2scan": {"lattice_angstrom": [[0.0, 5.676, 0.0], [-20.067, 0.0, 0.0], [9.467, 2.896, 44.623]], "species": ["Pt", "Pt", "Pt", "Pt", "Pt", "Pt", "Si", "Si", "Si", "Si", "Si", "Si", "Si", "Si", "Si", "Si", "Si", "Si", "Pt", "Pt", "Pt", "Pt", "Pt", "Pt", "Pt", "Pt", "Pt", "Pt", "Pt", "Pt", "Ge", "Ge", "Ge", "Ge", "Ge", "Ge", "Pt", "Ge", "Ge", "Ge", "Ge", "Ge", "Ge", "Ge", "Ge", "Ge", "Ge", "Ge", "Ge", "Ge", "Ge", "Ge", "Ge", "Ge", "Ge", "Ge", "Ge", "Ge", "Ge", "Ge", "Ge", "Ge", "Ge", "Ge", "Ge", "Ge", "Ge", "Ge", "Ge", "Ge", "Ge", "Ge", "Ge", "Ge", "Ge", "Ge", "Ge", "Ge", "Ge", "Ge", "Ge", "Ge", "Ge", "Ge", "Ge", "Ge", "Ge", "Ge", "Ge", "Ge", "Ge", "Ge", "Ge", "Ge", "Ge", "Ge", "Ge", "Ge", "Ge", "Ge", "Ge", "Ge", "Ge", "Ge", "Ge", "Ge", "Ge", "Ge", "Ge", "Ge", "Ge", "Ge", "Ge", "Ge", "Ge", "Ge", "Ge", "Ge", "Ge", "Ge", "Ge", "Ge", "Ge", "Ge", "Ge", "Ge", "Ge", "Ge", "Ge", "Ge", "Ge", "Ge", "Ge", "Ge", "Ge", "Ge", "Ge", "Ge", "Ge", "Ge", "Ge", "Ge", "Ge", "Ge", "Ge", "Ge", "Ge", "Ge", "Ge", "Ge", "Ge", "Ge", "Ge", "Pt", "Pt", "Pt", "Pt", "Pt", "Pt", "Pt", "Pt", "Pt", "Pt", "Pt", "Pt", "Si", "Si", "Si", "Si", "Si", "Si", "Si", "Si", "Si", "Si", "Si", "Si", "Pt", "Pt", "Pt", "Pt", "Pt", "Pt", "Mo", "Mo", "Mo", "Mo", "Mo", "Mo", "Si", "Si", "Si", "Si", "Si", "Si", "Si", "Si", "Si", "Si", "Si", "Si", "Mo", "Mo", "Mo", "Mo", "Mo", "Mo", "Pt", "Pt", "Pt", "Pt", "Pt", "Pt", "Si", "Si", "Si", "Si", "Si", "Si", "Si", "Si", "Si", "Si", "Si", "Si", "Pt", "Pt", "Pt", "Pt", "Pt", "Pt", "Pt", "Pt", "Pt", "Pt", "Pt", "Pt", "Si", "Si", "Si", "Si", "Si", "Si", "Si", "Si", "Si", "Si", "Si", "Si", "Pt", "Pt", "Pt", "Pt", "Pt", "Pt", "Mo", "Mo", "Mo", "Mo", "Mo", "Mo", "Si", "Si", "Si", "Si", "Si", "Si", "Si", "Si", "Si", "Si", "Si", "Si", "Mo", "Mo", "Mo", "Mo", "Mo", "Mo"], "cartesian_positions_angstrom": [[-5.652, 5.067, -15.925], [-2.31, 5.082, -15.874], [-8.942, 5.118, -15.792], [-15.686, 5.12, -15.718], [-19.02, 5.087, -15.776], [-12.264, 5.125, -15.704], [-3.983, 3.257, -15.153], [-7.287, 3.268, -15.076], [-0.64, 3.247, -15.062], [-17.353, 3.266, -14.983], [-10.598, 3.274, -14.971], [-13.974, 3.285, -14.941], [-5.696, 1.25, -14.356], [-18.996, 1.248, -14.208], [-2.303, 1.237, -14.233], [-8.889, 1.279, -14.146], [-12.252, 1.273, -14.03], [-15.676, 1.296, -14.042], [-4.06, 5.138, -13.663], [-7.186, 5.131, -13.516], [-0.731, 5.11, -13.538], [-17.368, 5.148, -13.432], [-10.526, 5.156, -13.424], [-14.003, 5.156, -13.411], [-4.101, 2.271, -12.89], [-0.547, 2.244, -12.713], [-7.156, 2.297, -12.678], [-10.486, 2.336, -12.604], [-13.949, 2.327, -12.58], [-17.479, 2.32, -12.611], [-19.134, 4.209, -11.891], [-12.238, 4.181, -11.872], [-5.561, 4.13, -11.834], [-8.798, 4.177, -11.845], [-15.71, 4.111, -11.849], [-2.352, 3.766, -11.91], [-2.646, 0.418, -11.509], [-6.418, 1.531, -10.28], [-10.261, 1.472, -10.207], [-13.986, 1.434, -10.209], [-17.665, 1.488, -10.22], [-4.528, 5.62, -10.109], [-1.224, 1.684, -10.123], [-8.354, 5.661, -9.924], [-15.84, 5.566, -9.885], [-19.529, 5.631, -9.893], [-12.115, 5.596, -9.876], [-6.114, 2.799, -8.109], [-10.092, 2.775, -8.082], [-14.027, 2.748, -8.078], [-17.964, 2.767, -8.081], [-1.97, 2.9, -8.083], [-4.104, 4.26, -8.075], [-8.111, 4.235, -7.97], [-19.954, 4.231, -7.96], [-15.99, 4.198, -7.92], [-12.067, 4.198, -7.928], [-14.047, 1.419, -6.02], [-10.033, 1.419, -6.02], [-6.02, 1.419, -6.02], [-2.007, 1.419, -6.02], [-18.06, 1.419, -6.02], [-12.04, 0.0, -6.02], [-8.027, 0.0, -6.02], [-4.013, 0.0, -6.02], [0.0, 0.0, -6.02], [-16.053, 0.0, -6.02], [-12.04, 4.257, -4.013], [-8.027, 4.257, -4.013], [-4.013, 4.257, -4.013], [0.0, 4.257, -4.013], [-16.053, 4.257, -4.013], [-10.033, 2.838, -4.013], [-6.02, 2.838, -4.013], [-2.007, 2.838, -4.013], [-18.06, 2.838, -4.013], [-14.047, 2.838, -4.013], [-10.033, 1.419, -2.007], [-6.02, 1.419, -2.007], [-2.007, 1.419, -2.007], [-18.06, 1.419, -2.007], [-14.047, 1.419, -2.007], [-8.027, 0.0, -2.007], [-4.013, 0.0, -2.007], [0.0, 0.0, -2.007], [-16.053, 0.0, -2.007], [-12.04, 0.0, -2.007], [-8.027, 4.257, 0.0], [-4.013, 4.257, 0.0], [0.0, 4.257, 0.0], [-16.053, 4.257, 0.0], [-12.04, 4.257, 0.0], [-6.02, 2.838, 0.0], [-2.007, 2.838, 0.0], [-18.06, 2.838, 0.0], [-14.047, 2.838, 0.0], [-10.033, 2.838, 0.0], [-6.02, 1.419, 2.007], [-2.007, 1.419, 2.007], [-18.06, 1.419, 2.007], [-14.047, 1.419, 2.007], [-10.033, 1.419, 2.007], [-4.013, 0.0, 2.007], [0.0, 0.0, 2.007], [-16.053, 0.0, 2.007], [-12.04, 0.0, 2.007], [-8.027, 0.0, 2.007], [-4.013, 4.257, 4.013], [0.0, 4.257, 4.013], [-16.053, 4.257, 4.013], [-12.04, 4.257, 4.013], [-8.027, 4.257, 4.013], [-2.007, 2.838, 4.013], [-18.06, 2.838, 4.013], [-14.047, 2.838, 4.013], [-10.033, 2.838, 4.013], [-6.02, 2.838, 4.013], [-2.007, 1.419, 6.02], [-18.06, 1.419, 6.02], [-14.047, 1.419, 6.02], [-10.033, 1.419, 6.02], [-6.02, 1.419, 6.02], [0.0, 0.0, 6.02], [-16.053, 0.0, 6.02], [-12.04, 0.0, 6.02], [-8.027, 0.0, 6.02], [-4.013, 0.0, 6.02], [-16.065, 4.19, 7.913], [-20.038, 4.201, 7.927], [-12.077, 4.218, 7.962], [-3.988, 4.253, 8.012], [-18.051, 2.774, 8.057], [-14.074, 2.781, 8.067], [-1.98, 2.806, 8.079], [-6.018, 2.829, 8.145], [-10.046, 2.821, 8.114], [-8.036, 4.293, 8.06], [-16.103, 5.611, 9.841], [-19.942, 5.641, 9.851], [-12.231, 5.669, 9.897], [-3.81, 5.705, 9.995], [-18.009, 1.431, 10.148], [-14.196, 1.444, 10.162], [-1.806, 1.478, 10.183], [-10.239, 1.507, 10.265], [-5.921, 1.569, 10.38], [-8.111, 0.079, 10.11], [-6.291, 4.168, 11.588], [-9.348, 4.187, 11.751], [-19.694, 4.175, 11.79], [-12.711, 4.174, 11.788], [-16.181, 4.16, 11.806], [-3.059, 4.172, 11.8], [-17.966, 2.347, 12.505], [-1.354, 2.345, 12.545], [-14.405, 2.354, 12.518], [-11.037, 2.309, 12.607], [-4.643, 2.249, 12.692], [-7.828, 2.267, 12.752], [-7.774, 5.136, 13.518], [-17.936, 5.173, 13.32], [-14.458, 5.18, 13.344], [-1.313, 5.17, 13.366], [-11.045, 5.141, 13.384], [-4.723, 5.1, 13.42], [-19.649, 1.307, 13.971], [-16.202, 1.308, 13.919], [-12.785, 1.304, 14.03], [-2.934, 1.282, 14.083], [-6.215, 1.269, 14.219], [-9.479, 1.262, 14.157], [-17.918, 3.304, 14.851], [-14.514, 3.312, 14.871], [-1.233, 3.303, 14.9], [-11.159, 3.281, 14.942], [-4.563, 3.268, 14.976], [-7.851, 3.278, 15.016], [-16.228, 5.158, 15.604], [-19.607, 5.152, 15.628], [-2.939, 5.139, 15.707], [-12.793, 5.15, 15.667], [-9.529, 5.116, 15.78], [-6.174, 5.108, 15.84], [-6.2, 2.279, 16.671], [-9.518, 2.286, 16.647], [-12.859, 2.306, 16.567], [-16.221, 2.313, 16.506], [-19.6, 2.308, 16.528], [-2.872, 2.3, 16.604], [-4.519, 0.484, 17.147], [-7.866, 0.44, 17.126], [-11.201, 0.482, 17.094], [-14.542, 0.442, 16.94], [-17.908, 0.466, 16.945], [-1.2, 0.445, 16.988], [-4.521, 3.315, 18.196], [-7.86, 3.289, 18.244], [-11.207, 3.313, 18.164], [-14.561, 3.298, 18.112], [-17.906, 3.32, 18.064], [-1.182, 3.3, 18.142], [-6.19, 5.144, 18.708], [-9.536, 5.14, 18.68], [-12.889, 5.145, 18.604], [-16.231, 5.152, 18.553], [-19.581, 5.151, 18.572], [-2.844, 5.144, 18.646], [-6.17, 2.323, 19.657], [-9.554, 2.321, 19.635], [-12.886, 2.326, 19.568], [-16.254, 2.331, 19.525], [-19.56, 2.33, 19.543], [-2.847, 2.325, 19.606], [-4.504, 0.498, 20.282], [-7.865, 0.506, 20.286], [-11.229, 0.496, 20.239], [-14.575, 0.507, 20.177], [-17.905, 0.499, 20.17], [-1.162, 0.509, 20.216], [-6.18, 4.24, 21.115], [-9.532, 4.24, 21.091], [-12.889, 4.239, 21.03], [-16.243, 4.242, 20.989], [-19.579, 4.239, 21.006], [-2.845, 4.238, 21.068], [-4.508, 2.287, 22.043], [-7.852, 2.287, 22.035], [-11.211, 2.286, 21.995], [-14.57, 2.286, 21.938], [-17.921, 2.287, 21.948], [-1.188, 2.286, 21.994], [-4.498, 5.125, 22.589], [-7.857, 5.123, 22.584], [-11.22, 5.125, 22.54], [-14.575, 5.124, 22.486], [-17.914, 5.126, 22.491], [-1.167, 5.122, 22.527], [-6.181, 1.404, 23.527], [-9.538, 1.403, 23.489], [-12.9, 1.402, 23.436], [-16.244, 1.406, 23.415], [-19.579, 1.402, 23.456], [-2.841, 1.402, 23.517], [-4.514, 3.347, 24.35], [-7.845, 3.337, 24.337], [-11.199, 3.344, 24.286], [-14.564, 3.335, 24.238], [-17.926, 3.352, 24.249], [-1.199, 3.337, 24.301], [-6.186, 5.174, 24.996], [-9.514, 5.167, 24.952], [-12.899, 5.163, 24.899], [-16.233, 5.168, 24.875], [-19.614, 5.172, 24.928], [-2.833, 5.175, 24.988], [-6.18, 2.321, 25.966], [-9.535, 2.313, 25.917], [-12.885, 2.312, 25.856], [-16.246, 2.316, 25.832], [-19.586, 2.319, 25.886], [-2.849, 2.323, 25.959], [-4.51, 0.472, 26.43], [-7.855, 0.485, 26.415], [-11.216, 0.462, 26.326], [-14.564, 0.479, 26.306], [-17.916, 0.47, 26.298], [-1.183, 0.495, 26.417], [-4.508, 3.303, 27.6], [-7.862, 3.322, 27.52], [-11.211, 3.298, 27.462], [-14.566, 3.314, 27.388], [-17.927, 3.32, 27.408], [-1.172, 3.332, 27.516], [-6.19, 5.169, 28.013], [-9.552, 5.147, 27.937], [-12.891, 5.138, 27.885], [-16.248, 5.133, 27.842], [-19.559, 5.169, 27.933], [-2.834, 5.175, 28.013]]}}, {"contact_face": "(010)", "contact_strains_percent": [3.1, -4.0], "area_angstrom2": 113.9, "formula": "Ge130Mo24Pt61Si73", "electron_barrier_eV": 0.63, "hole_barrier_eV": 0.02, "interface_energy_J_per_m2": 0.92, "rough_electron_barriers_at_the_semiconductors_upper_and_lower_faces_from_the_field_in_its_middle_eV": [0.53, 0.73], "k_mesh": [4, 2, 1], "largest_force_eV_per_angstrom": 0.044, "relaxation_settled": true, "thickest_mixed_layer_angstrom": 2.2, "contact_atoms": 158, "contact_atoms_over_3.6_angstrom_from_the_semiconductors": 124, "structure_from_the_learned_potential": {"lattice_angstrom": [[4.013, 5.676, 0.0], [-12.04, 11.351, 0.0], [-4.483, 4.624, 46.472]], "species": ["Pt", "Pt", "Pt", "Pt", "Pt", "Pt", "Si", "Si", "Si", "Si", "Si", "Si", "Si", "Si", "Si", "Si", "Si", "Si", "Pt", "Pt", "Pt", "Pt", "Pt", "Pt", "Pt", "Pt", "Pt", "Pt", "Pt", "Pt", "Si", "Ge", "Ge", "Ge", "Ge", "Ge", "Ge", "Ge", "Ge", "Ge", "Ge", "Ge", "Pt", "Ge", "Ge", "Ge", "Ge", "Ge", "Ge", "Ge", "Ge", "Ge", "Ge", "Ge", "Ge", "Ge", "Ge", "Ge", "Ge", "Ge", "Ge", "Ge", "Ge", "Ge", "Ge", "Ge", "Ge", "Ge", "Ge", "Ge", "Ge", "Ge", "Ge", "Ge", "Ge", "Ge", "Ge", "Ge", "Ge", "Ge", "Ge", "Ge", "Ge", "Ge", "Ge", "Ge", "Ge", "Ge", "Ge", "Ge", "Ge", "Ge", "Ge", "Ge", "Ge", "Ge", "Ge", "Ge", "Ge", "Ge", "Ge", "Ge", "Ge", "Ge", "Ge", "Ge", "Ge", "Ge", "Ge", "Ge", "Ge", "Ge", "Ge", "Ge", "Ge", "Ge", "Ge", "Ge", "Ge", "Ge", "Ge", "Ge", "Ge", "Ge", "Ge", "Ge", "Ge", "Ge", "Ge", "Ge", "Ge", "Ge", "Ge", "Ge", "Ge", "Ge", "Ge", "Ge", "Ge", "Ge", "Ge", "Ge", "Ge", "Ge", "Ge", "Ge", "Ge", "Ge", "Ge", "Ge", "Ge", "Ge", "Ge", "Ge", "Ge", "Ge", "Ge", "Ge", "Ge", "Ge", "Ge", "Ge", "Pt", "Pt", "Pt", "Pt", "Pt", "Pt", "Pt", "Pt", "Pt", "Pt", "Pt", "Pt", "Si", "Si", "Si", "Si", "Si", "Si", "Si", "Si", "Si", "Si", "Si", "Si", "Pt", "Pt", "Pt", "Pt", "Pt", "Pt", "Mo", "Mo", "Mo", "Mo", "Mo", "Mo", "Si", "Si", "Si", "Si", "Si", "Si", "Si", "Si", "Si", "Si", "Si", "Si", "Mo", "Mo", "Mo", "Mo", "Mo", "Mo", "Pt", "Pt", "Pt", "Pt", "Pt", "Pt", "Si", "Si", "Si", "Si", "Si", "Si", "Si", "Si", "Si", "Si", "Si", "Si", "Pt", "Pt", "Pt", "Pt", "Pt", "Pt", "Pt", "Pt", "Pt", "Pt", "Pt", "Pt", "Si", "Si", "Si", "Si", "Si", "Si", "Si", "Si", "Si", "Si", "Si", "Si", "Pt", "Pt", "Pt", "Pt", "Pt", "Pt", "Mo", "Mo", "Mo", "Mo", "Mo", "Mo", "Si", "Si", "Si", "Si", "Si", "Si", "Si", "Si", "Si", "Si", "Si", "Si", "Mo", "Mo", "Mo", "Mo", "Mo", "Mo"], "cartesian_positions_angstrom": [[-3.311, 12.434, -16.74], [-8.006, 15.267, -16.728], [-0.641, 6.743, -16.696], [-9.992, 12.395, -16.686], [-5.3, 9.559, -16.671], [-2.565, 3.934, -16.603], [1.594, 3.396, -16.016], [-0.446, 0.56, -16.011], [-7.88, 9.042, -15.968], [-5.846, 11.874, -15.965], [-1.075, 9.071, -15.952], [-3.104, 6.22, -15.94], [-5.728, 5.865, -15.222], [-6.481, 14.313, -15.188], [0.986, 5.891, -15.17], [-3.674, 8.66, -15.137], [-0.928, 3.079, -15.096], [-8.456, 11.456, -15.052], [-4.256, 10.945, -14.375], [-8.902, 13.742, -14.369], [-6.424, 8.034, -14.289], [-11.054, 10.959, -14.284], [0.329, 8.038, -14.213], [-1.448, 5.388, -14.197], [2.762, 6.812, -13.744], [-3.997, 6.73, -13.696], [1.005, 4.014, -13.676], [-1.826, 9.727, -13.652], [-8.797, 9.45, -13.65], [-6.534, 12.454, -13.603], [-4.205, 12.817, -12.879], [-10.866, 12.976, -12.728], [-1.758, 7.41, -12.634], [-8.785, 15.936, -12.447], [-3.876, 4.631, -12.246], [-6.889, 10.378, -12.216], [-5.261, 8.344, -12.037], [-3.592, 10.151, -12.012], [-2.283, 2.626, -11.962], [-0.614, 4.425, -11.924], [-8.071, 13.526, -11.848], [-9.71, 10.036, -11.415], [-9.936, 12.414, -10.492], [-3.946, 11.79, -10.218], [3.897, 5.668, -10.101], [-2.005, 7.121, -10.072], [-5.978, 13.256, -10.098], [-3.972, 5.652, -9.953], [-7.724, 11.34, -9.956], [-5.832, 7.222, -9.951], [1.84, 7.012, -9.917], [-0.132, 5.61, -9.833], [-10.016, 13.862, -8.324], [-3.997, 10.134, -8.155], [-2.057, 8.582, -8.06], [-8.164, 15.569, -8.059], [-2.033, 2.821, -7.989], [-4.014, 4.233, -7.985], [-5.921, 8.61, -7.959], [-7.973, 9.933, -7.969], [0.067, 4.084, -7.958], [-6.047, 14.315, -7.921], [-6.02, 12.77, -6.02], [-2.007, 7.095, -6.02], [-6.02, 7.095, -6.02], [-10.033, 12.77, -6.02], [2.007, 7.095, -6.02], [-8.027, 11.351, -6.02], [-4.013, 5.676, -6.02], [-4.013, 11.351, -6.02], [0.0, 0.0, -6.02], [0.0, 5.676, -6.02], [-8.027, 9.932, -4.013], [-4.013, 4.257, -4.013], [-4.013, 9.932, -4.013], [-8.027, 15.608, -4.013], [0.0, 4.257, -4.013], [-6.02, 14.189, -4.013], [-2.007, 8.514, -4.013], [-6.02, 8.514, -4.013], [-10.033, 14.189, -4.013], [-2.007, 2.838, -4.013], [-6.02, 12.77, -2.007], [-2.007, 7.095, -2.007], [-6.02, 7.095, -2.007], [-10.033, 12.77, -2.007], [2.007, 7.095, -2.007], [-8.027, 11.351, -2.007], [-4.013, 5.676, -2.007], [-4.013, 11.351, -2.007], [-12.04, 11.351, -2.007], [0.0, 5.676, -2.007], [-8.027, 9.932, 0.0], [-4.013, 4.257, 0.0], [-4.013, 9.932, 0.0], [-8.027, 15.608, 0.0], [0.0, 4.257, 0.0], [-6.02, 14.189, 0.0], [-2.007, 8.514, 0.0], [-6.02, 8.514, 0.0], [-10.033, 14.189, 0.0], [-2.007, 2.838, 0.0], [-6.02, 12.77, 2.007], [-2.007, 7.095, 2.007], [-6.02, 7.095, 2.007], [-10.033, 12.77, 2.007], [2.007, 7.095, 2.007], [-8.027, 11.351, 2.007], [-4.013, 5.676, 2.007], [-4.013, 11.351, 2.007], [0.0, 0.0, 2.007], [0.0, 5.676, 2.007], [-8.027, 9.932, 4.013], [-4.013, 4.257, 4.013], [-4.013, 9.932, 4.013], [-8.027, 15.608, 4.013], [0.0, 4.257, 4.013], [-6.02, 14.189, 4.013], [-2.007, 8.514, 4.013], [-6.02, 8.514, 4.013], [-10.033, 14.189, 4.013], [-2.007, 2.838, 4.013], [-6.02, 12.77, 6.02], [-2.007, 7.095, 6.02], [-6.02, 7.095, 6.02], [-10.033, 12.77, 6.02], [2.007, 7.095, 6.02], [-8.027, 11.351, 6.02], [-4.013, 5.676, 6.02], [-4.013, 11.351, 6.02], [0.0, 0.0, 6.02], [0.0, 5.676, 6.02], [-4.023, 4.138, 7.949], [-6.003, 14.283, 7.96], [-8.0, 9.977, 8.0], [-2.036, 8.468, 7.992], [-3.987, 9.934, 8.031], [-6.015, 8.562, 8.027], [-0.05, 4.198, 8.072], [2.037, 2.898, 8.06], [-8.007, 15.714, 8.105], [-2.027, 2.689, 8.18], [-4.155, 5.658, 9.81], [-7.993, 11.555, 9.857], [-5.92, 12.822, 9.889], [-2.104, 6.941, 9.893], [-3.963, 11.354, 10.028], [-6.02, 7.175, 10.052], [-0.126, 5.465, 10.195], [-9.944, 12.999, 10.197], [-11.906, 11.396, 10.236], [1.903, 6.927, 10.341], [-0.727, 10.145, 11.845], [-2.353, 8.343, 11.847], [-7.832, 10.294, 11.901], [-5.362, 14.047, 11.91], [-10.816, 10.43, 12.347], [-3.877, 10.527, 12.427], [-5.787, 7.636, 12.548], [-0.771, 4.81, 12.62], [-8.919, 13.478, 12.63], [1.326, 7.597, 12.734], [-6.09, 9.914, 13.606], [-3.252, 4.302, 13.737], [-4.099, 12.787, 13.69], [-1.389, 7.068, 13.748], [-10.918, 12.502, 13.746], [-8.79, 15.695, 13.773], [-5.798, 5.569, 13.975], [-3.804, 8.421, 14.06], [-8.356, 11.421, 14.127], [-6.592, 13.995, 14.18], [-0.968, 2.894, 14.269], [0.906, 5.67, 14.273], [1.413, 3.292, 15.019], [-5.905, 11.843, 15.088], [-1.097, 9.044, 15.088], [-3.157, 6.224, 15.126], [-7.878, 9.045, 15.089], [3.333, 6.228, 15.189], [-5.233, 9.42, 15.894], [-3.24, 12.256, 15.905], [-9.945, 12.246, 15.938], [-7.936, 15.09, 15.959], [-2.541, 3.784, 16.022], [-0.596, 6.595, 16.018], [-2.735, 9.968, 16.556], [-4.791, 7.105, 16.584], [-9.451, 9.956, 16.591], [-7.486, 12.766, 16.639], [-0.084, 4.296, 16.681], [1.853, 7.135, 16.731], [-9.815, 14.179, 17.569], [-11.812, 11.354, 17.581], [-0.448, 8.549, 17.609], [-5.106, 11.352, 17.549], [-2.45, 5.716, 17.622], [-7.12, 8.518, 17.552], [-0.312, 2.358, 18.028], [1.71, 5.17, 18.064], [-3.015, 8.071, 17.954], [-7.665, 10.853, 18.011], [-5.006, 5.215, 17.995], [-5.672, 13.704, 17.964], [-10.018, 12.289, 19.148], [-8.018, 15.127, 19.143], [-0.654, 6.627, 19.175], [-5.343, 9.464, 19.135], [-2.666, 3.791, 19.18], [-3.332, 12.298, 19.129], [-7.462, 12.776, 19.565], [-9.48, 9.933, 19.559], [1.898, 7.108, 19.61], [-2.784, 9.948, 19.552], [-0.113, 4.266, 19.603], [-4.783, 7.117, 19.556], [-9.791, 14.205, 20.534], [-11.802, 11.367, 20.538], [-0.434, 8.546, 20.555], [-5.11, 11.375, 20.524], [-2.439, 5.71, 20.56], [-7.121, 8.535, 20.52], [-0.292, 2.335, 21.205], [1.712, 5.172, 21.205], [-2.961, 8.028, 21.18], [-7.649, 10.849, 21.176], [-4.967, 5.19, 21.178], [-5.641, 13.688, 21.177], [-8.19, 13.262, 22.028], [-10.199, 10.425, 22.028], [1.169, 7.59, 22.053], [-3.509, 10.438, 22.022], [-0.838, 4.752, 22.055], [-5.515, 7.601, 22.018], [-10.83, 12.778, 22.917], [-8.826, 15.613, 22.918], [-1.463, 7.116, 22.921], [-6.15, 9.948, 22.913], [-3.47, 4.277, 22.92], [-4.141, 12.788, 22.912], [-8.489, 11.364, 23.506], [-6.481, 14.202, 23.508], [0.875, 5.684, 23.532], [-3.807, 8.537, 23.5], [-1.129, 2.848, 23.532], [-5.81, 5.702, 23.497], [1.5, 3.329, 24.4], [-0.503, 0.49, 24.399], [-1.167, 9.015, 24.393], [-5.848, 11.851, 24.395], [-3.177, 6.178, 24.392], [-7.858, 9.012, 24.394], [-9.985, 12.266, 25.239], [-7.978, 15.103, 25.239], [-0.626, 6.591, 25.244], [-5.298, 9.442, 25.239], [-2.633, 3.755, 25.244], [-3.287, 12.28, 25.239], [-0.097, 4.267, 25.912], [1.912, 7.108, 25.906], [-2.763, 9.964, 25.885], [-7.443, 12.791, 25.899], [-4.773, 7.126, 25.891], [-9.45, 9.955, 25.897], [-9.799, 14.19, 26.853], [-11.805, 11.351, 26.845], [-0.44, 8.521, 26.844], [-5.104, 11.372, 26.85], [-2.449, 5.686, 26.847], [-7.124, 8.527, 26.862], [-0.314, 2.345, 27.295], [1.685, 5.178, 27.284], [-2.99, 8.044, 27.27], [-7.66, 10.875, 27.282], [-4.996, 5.205, 27.274], [-5.665, 13.714, 27.281], [-9.987, 12.28, 28.418], [-7.998, 15.112, 28.424], [-0.652, 6.591, 28.416], [-5.312, 9.455, 28.405], [-2.644, 3.767, 28.412], [-3.323, 12.333, 28.478], [-7.436, 12.775, 28.859], [-9.428, 9.935, 28.848], [1.884, 7.083, 28.838], [-2.769, 9.969, 28.83], [-0.105, 4.242, 28.874], [-4.758, 7.117, 28.85]]}, "structure_relaxed_in_r2scan": {"lattice_angstrom": [[4.013, 5.676, 0.0], [-12.04, 11.351, 0.0], [-4.577, 4.66, 46.397]], "species": ["Pt", "Pt", "Pt", "Pt", "Pt", "Pt", "Si", "Si", "Si", "Si", "Si", "Si", "Si", "Si", "Si", "Si", "Si", "Si", "Pt", "Pt", "Pt", "Pt", "Pt", "Pt", "Pt", "Pt", "Pt", "Pt", "Pt", "Pt", "Si", "Ge", "Ge", "Ge", "Ge", "Ge", "Ge", "Ge", "Ge", "Ge", "Ge", "Ge", "Pt", "Ge", "Ge", "Ge", "Ge", "Ge", "Ge", "Ge", "Ge", "Ge", "Ge", "Ge", "Ge", "Ge", "Ge", "Ge", "Ge", "Ge", "Ge", "Ge", "Ge", "Ge", "Ge", "Ge", "Ge", "Ge", "Ge", "Ge", "Ge", "Ge", "Ge", "Ge", "Ge", "Ge", "Ge", "Ge", "Ge", "Ge", "Ge", "Ge", "Ge", "Ge", "Ge", "Ge", "Ge", "Ge", "Ge", "Ge", "Ge", "Ge", "Ge", "Ge", "Ge", "Ge", "Ge", "Ge", "Ge", "Ge", "Ge", "Ge", "Ge", "Ge", "Ge", "Ge", "Ge", "Ge", "Ge", "Ge", "Ge", "Ge", "Ge", "Ge", "Ge", "Ge", "Ge", "Ge", "Ge", "Ge", "Ge", "Ge", "Ge", "Ge", "Ge", "Ge", "Ge", "Ge", "Ge", "Ge", "Ge", "Ge", "Ge", "Ge", "Ge", "Ge", "Ge", "Ge", "Ge", "Ge", "Ge", "Ge", "Ge", "Ge", "Ge", "Ge", "Ge", "Ge", "Ge", "Ge", "Ge", "Ge", "Ge", "Ge", "Ge", "Ge", "Ge", "Ge", "Ge", "Ge", "Ge", "Ge", "Pt", "Pt", "Pt", "Pt", "Pt", "Pt", "Pt", "Pt", "Pt", "Pt", "Pt", "Pt", "Si", "Si", "Si", "Si", "Si", "Si", "Si", "Si", "Si", "Si", "Si", "Si", "Pt", "Pt", "Pt", "Pt", "Pt", "Pt", "Mo", "Mo", "Mo", "Mo", "Mo", "Mo", "Si", "Si", "Si", "Si", "Si", "Si", "Si", "Si", "Si", "Si", "Si", "Si", "Mo", "Mo", "Mo", "Mo", "Mo", "Mo", "Pt", "Pt", "Pt", "Pt", "Pt", "Pt", "Si", "Si", "Si", "Si", "Si", "Si", "Si", "Si", "Si", "Si", "Si", "Si", "Pt", "Pt", "Pt", "Pt", "Pt", "Pt", "Pt", "Pt", "Pt", "Pt", "Pt", "Pt", "Si", "Si", "Si", "Si", "Si", "Si", "Si", "Si", "Si", "Si", "Si", "Si", "Pt", "Pt", "Pt", "Pt", "Pt", "Pt", "Mo", "Mo", "Mo", "Mo", "Mo", "Mo", "Si", "Si", "Si", "Si", "Si", "Si", "Si", "Si", "Si", "Si", "Si", "Si", "Mo", "Mo", "Mo", "Mo", "Mo", "Mo"], "cartesian_positions_angstrom": [[-3.275, 12.45, -16.706], [-7.92, 15.317, -16.644], [-0.572, 6.805, -16.689], [-9.941, 12.447, -16.626], [-5.247, 9.581, -16.635], [-2.551, 3.944, -16.582], [1.693, 3.442, -16.019], [-0.363, 0.605, -16.004], [-7.756, 9.084, -15.992], [-5.76, 11.908, -15.991], [-1.044, 9.106, -15.982], [-3.023, 6.244, -15.956], [-5.668, 5.864, -15.234], [-6.396, 14.305, -15.125], [1.031, 5.895, -15.187], [-3.634, 8.63, -15.129], [-0.899, 3.123, -15.095], [-8.362, 11.507, -15.107], [-4.217, 10.97, -14.36], [-8.848, 13.816, -14.285], [-6.344, 8.054, -14.268], [-10.978, 11.057, -14.217], [0.345, 8.058, -14.236], [-1.33, 5.471, -14.21], [2.747, 6.854, -13.757], [-3.964, 6.655, -13.7], [1.006, 4.02, -13.701], [-1.828, 9.717, -13.674], [-8.66, 9.56, -13.692], [-6.563, 12.353, -13.602], [-4.249, 12.919, -13.054], [-10.874, 13.089, -12.68], [-1.79, 7.424, -12.613], [-8.788, 15.979, -12.495], [-4.059, 4.688, -12.095], [-6.933, 10.37, -12.057], [-5.217, 8.29, -12.037], [-3.636, 10.143, -12.027], [-2.398, 2.705, -12.002], [-0.641, 4.407, -11.969], [-7.949, 13.464, -11.76], [-10.056, 10.284, -11.77], [-9.95, 12.456, -10.441], [-3.963, 11.656, -10.126], [3.882, 5.704, -10.082], [-1.988, 7.098, -10.069], [-6.065, 12.991, -9.96], [-3.992, 5.701, -9.858], [-7.824, 11.257, -9.89], [-5.892, 7.218, -9.95], [1.798, 7.034, -9.979], [-0.127, 5.552, -9.863], [-10.014, 13.877, -8.294], [-3.985, 10.077, -8.107], [-2.024, 8.556, -8.066], [-8.171, 15.575, -8.056], [-2.023, 2.797, -8.004], [-3.998, 4.218, -7.956], [-5.941, 8.589, -7.965], [-8.003, 9.888, -7.923], [0.071, 4.075, -7.963], [-6.074, 14.298, -7.938], [-6.02, 12.77, -6.02], [-2.007, 7.095, -6.02], [-6.02, 7.095, -6.02], [-10.033, 12.77, -6.02], [2.007, 7.095, -6.02], [-8.027, 11.351, -6.02], [-4.013, 5.676, -6.02], [-4.013, 11.351, -6.02], [0.0, 0.0, -6.02], [0.0, 5.676, -6.02], [-8.027, 9.932, -4.013], [-4.013, 4.257, -4.013], [-4.013, 9.932, -4.013], [-8.027, 15.608, -4.013], [0.0, 4.257, -4.013], [-6.02, 14.189, -4.013], [-2.007, 8.514, -4.013], [-6.02, 8.514, -4.013], [-10.033, 14.189, -4.013], [-2.007, 2.838, -4.013], [-6.02, 12.77, -2.007], [-2.007, 7.095, -2.007], [-6.02, 7.095, -2.007], [-10.033, 12.77, -2.007], [2.007, 7.095, -2.007], [-8.027, 11.351, -2.007], [-4.013, 5.676, -2.007], [-4.013, 11.351, -2.007], [-12.04, 11.351, -2.007], [0.0, 5.676, -2.007], [-8.027, 9.932, 0.0], [-4.013, 4.257, 0.0], [-4.013, 9.932, 0.0], [-8.027, 15.608, 0.0], [0.0, 4.257, 0.0], [-6.02, 14.189, 0.0], [-2.007, 8.514, 0.0], [-6.02, 8.514, 0.0], [-10.033, 14.189, 0.0], [-2.007, 2.838, 0.0], [-6.02, 12.77, 2.007], [-2.007, 7.095, 2.007], [-6.02, 7.095, 2.007], [-10.033, 12.77, 2.007], [2.007, 7.095, 2.007], [-8.027, 11.351, 2.007], [-4.013, 5.676, 2.007], [-4.013, 11.351, 2.007], [0.0, 0.0, 2.007], [0.0, 5.676, 2.007], [-8.027, 9.932, 4.013], [-4.013, 4.257, 4.013], [-4.013, 9.932, 4.013], [-8.027, 15.608, 4.013], [0.0, 4.257, 4.013], [-6.02, 14.189, 4.013], [-2.007, 8.514, 4.013], [-6.02, 8.514, 4.013], [-10.033, 14.189, 4.013], [-2.007, 2.838, 4.013], [-6.02, 12.77, 6.02], [-2.007, 7.095, 6.02], [-6.02, 7.095, 6.02], [-10.033, 12.77, 6.02], [2.007, 7.095, 6.02], [-8.027, 11.351, 6.02], [-4.013, 5.676, 6.02], [-4.013, 11.351, 6.02], [0.0, 0.0, 6.02], [0.0, 5.676, 6.02], [-4.021, 4.126, 7.932], [-5.991, 14.25, 7.97], [-7.997, 9.957, 7.987], [-2.041, 8.468, 7.978], [-3.988, 9.932, 8.031], [-6.007, 8.552, 8.028], [-0.04, 4.202, 8.057], [2.044, 2.896, 8.051], [-7.989, 15.683, 8.054], [-2.019, 2.704, 8.15], [-4.154, 5.617, 9.797], [-7.983, 11.522, 9.84], [-5.918, 12.802, 9.909], [-2.124, 6.924, 9.847], [-3.953, 11.328, 10.052], [-6.008, 7.147, 10.048], [-0.122, 5.488, 10.166], [-9.922, 12.982, 10.175], [-11.919, 11.435, 10.095], [1.9, 6.949, 10.307], [-0.748, 10.119, 11.83], [-2.3, 8.286, 11.816], [-7.88, 10.313, 11.915], [-5.475, 14.114, 11.908], [-11.049, 10.387, 12.177], [-4.033, 10.705, 12.485], [-5.695, 7.627, 12.521], [-0.785, 4.868, 12.578], [-8.998, 13.523, 12.63], [1.436, 7.641, 12.723], [-6.159, 9.843, 13.571], [-3.251, 4.286, 13.693], [-4.066, 12.928, 13.688], [-1.463, 7.045, 13.757], [-10.939, 12.371, 13.731], [-8.824, 15.715, 13.794], [-5.854, 5.55, 13.904], [-3.751, 8.552, 13.904], [-8.281, 11.541, 14.09], [-6.554, 14.057, 14.219], [-0.898, 2.957, 14.262], [0.868, 5.73, 14.233], [1.416, 3.279, 15.006], [-5.902, 11.867, 15.008], [-1.081, 9.048, 15.041], [-3.157, 6.191, 15.12], [-7.918, 9.137, 15.11], [3.275, 6.272, 15.157], [-5.234, 9.482, 15.865], [-3.221, 12.328, 15.885], [-9.873, 12.31, 15.925], [-7.924, 15.157, 15.973], [-2.529, 3.828, 16.012], [-0.586, 6.648, 16.022], [-2.763, 10.014, 16.457], [-4.797, 7.17, 16.468], [-9.51, 10.014, 16.563], [-7.471, 12.84, 16.595], [-0.079, 4.345, 16.633], [1.833, 7.201, 16.682], [-9.813, 14.235, 17.57], [-11.835, 11.424, 17.584], [-0.469, 8.608, 17.594], [-5.105, 11.407, 17.515], [-2.466, 5.761, 17.623], [-7.13, 8.582, 17.549], [-0.335, 2.426, 17.987], [1.69, 5.238, 18.006], [-3.025, 8.128, 17.883], [-7.687, 10.924, 17.941], [-5.03, 5.284, 17.902], [-5.665, 13.756, 17.94], [-10.054, 12.358, 19.147], [-8.045, 15.202, 19.146], [-0.684, 6.699, 19.175], [-5.359, 9.53, 19.113], [-2.689, 3.85, 19.175], [-3.351, 12.363, 19.123], [-7.488, 12.846, 19.511], [-9.496, 10.002, 19.517], [1.879, 7.168, 19.572], [-2.796, 10.011, 19.484], [-0.129, 4.337, 19.559], [-4.801, 7.177, 19.491], [-9.815, 14.267, 20.532], [-11.826, 11.428, 20.542], [-0.456, 8.604, 20.552], [-5.131, 11.432, 20.504], [-2.462, 5.762, 20.557], [-7.137, 8.595, 20.511], [-0.271, 2.4, 21.146], [1.729, 5.233, 21.151], [-2.932, 8.086, 21.105], [-7.625, 10.913, 21.107], [-4.937, 5.248, 21.107], [-5.62, 13.748, 21.11], [-8.186, 13.322, 21.99], [-10.19, 10.483, 21.985], [1.172, 7.65, 22.019], [-3.506, 10.494, 21.97], [-0.834, 4.812, 22.022], [-5.508, 7.656, 21.968], [-10.838, 12.848, 22.894], [-8.838, 15.678, 22.898], [-1.473, 7.18, 22.904], [-6.155, 10.013, 22.879], [-3.478, 4.342, 22.906], [-4.148, 12.852, 22.879], [-8.498, 11.425, 23.433], [-6.49, 14.266, 23.434], [0.864, 5.753, 23.469], [-3.815, 8.597, 23.42], [-1.141, 2.912, 23.465], [-5.82, 5.762, 23.419], [1.501, 3.389, 24.351], [-0.496, 0.55, 24.347], [-1.155, 9.071, 24.346], [-5.841, 11.907, 24.331], [-3.164, 6.235, 24.349], [-7.847, 9.068, 24.333], [-9.967, 12.324, 25.208], [-7.961, 15.158, 25.208], [-0.601, 6.653, 25.23], [-5.271, 9.5, 25.201], [-2.607, 3.818, 25.228], [-3.267, 12.337, 25.201], [-0.125, 4.326, 25.827], [1.887, 7.169, 25.816], [-2.786, 10.021, 25.791], [-7.473, 12.842, 25.796], [-4.796, 7.182, 25.799], [-9.48, 10.006, 25.794], [-9.823, 14.249, 26.808], [-11.826, 11.411, 26.797], [-0.46, 8.594, 26.817], [-5.128, 11.427, 26.8], [-2.466, 5.757, 26.818], [-7.142, 8.593, 26.803], [-0.345, 2.41, 27.21], [1.66, 5.253, 27.199], [-3.023, 8.117, 27.188], [-7.701, 10.94, 27.186], [-5.024, 5.28, 27.192], [-5.694, 13.773, 27.18], [-10.033, 12.346, 28.387], [-8.044, 15.172, 28.38], [-0.695, 6.689, 28.407], [-5.364, 9.53, 28.392], [-2.678, 3.844, 28.393], [-3.341, 12.39, 28.399], [-7.474, 12.834, 28.762], [-9.491, 9.993, 28.743], [1.852, 7.155, 28.764], [-2.792, 10.03, 28.746], [-0.138, 4.323, 28.787], [-4.792, 7.19, 28.775]]}}], "notes_on_the_results": {"notes": ["at hole barriers under 0.02 eV the Fermi level is inside r²SCAN's own valence band, whose holes may hold the barrier up", "in 1 of its 2 cells the two crystals have mixed, so the interface isn't abrupt: the barrier there is that of the mixed layer found, and not of the contact's own crystal and face, and the interface energy includes the heat of that reaction, as far as this thin cell and short search let it go", "the search could add or remove atoms at the chemical potentials given, as if from a reservoir, and the interface energy includes what that gained; had the two crystals been their only source, with pure elements left over, the same cells would give 1.94 J/m², or less if those elements reacted in turn"]}, "run_times": ["structure search with the learned potential PET-MAD, 5 runs (157 to 288 atoms): 765 to 1,524 s each on 16 vCPUs (AMD EPYC).", "r²SCAN relaxation in our DFT code, 2 runs (279 to 288 atoms): 573 to 1,071 s each on 60 vCPUs (AMD EPYC).", "r²SCAN single point in our DFT code (279 atoms): 1,206 s on 60 vCPUs (AMD EPYC).", "r²SCAN single point in our DFT code (288 atoms): 336 s on 60 vCPUs (AMD EPYC)."]}